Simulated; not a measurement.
{"formula": "Fr2KU2Si4O14", "space_group": "Cmmm", "property": "magnetic ground state among collinear orders", "method": {"name": "r²SCAN+U (U = 1 eV on uranium)", "program": "dft", "known_error": "On oxides and halides of Ce and uranium we have tested it on only two measured magnets, which are too few to give its error."}, "notes": ["The moments are spins alone, and a site's is that within a sphere whose radius is about 0.4 of its atom's shortest bond.", "A label such as O2 counts that element's sites, in the structure's order.", "The values with spin–orbit coupling rest on a further run, with no atom moved and the spins started along c. All the others leave it out. A small change in an actinide's spin doesn't show that the coupling matters little.", "Nearly all the compounds of Fr from which the hull is built are copies of like elements' compounds, so a missing competing phase is likelier than usual.", "The moments on uranium are the spins alone, without the orbital moment, which opposes the spin and is usually as large or larger. The real moments on uranium, and their order, may be quite different, or they may vanish."], "caution": "Some of these results are doubtful; see the notes after them.", "structure": {"cell": {"a": 8.527, "b": 11.776, "c": 7.63}, "sites": [["Fr", "4i", 0, 0.2797, 0], ["K", "2c", 0.5, 0, 0.5], ["U", "4f", 0.25, 0.25, 0.5], ["Si", "8o", 0.1902, 0, 0.2056], ["O", "4g", 0.248, 0, 0], ["O", "4j", 0, 0.2547, 0.5], ["O", "4k", 0, 0, 0.2037], ["O", "16r", 0.2419, 0.3863, 0.2946]], "relaxed_in": "r²SCAN+U (U = 1 eV on uranium)", "starting_structure": "a guess, made by putting other elements into another crystal's structure, with its cell estimated from like compounds, by learned potentials and a fit to DFT's volumes"}, "values": {"magnetic_order": "antiferromagnetic", "kind_of_order_is_decided_in_this_method": true, "net_moment_μB_per_formula_unit": 0.0, "site_moments_μB": {"U": [1.28, -1.28], "O2": [0.07, -0.07]}, "with_spin_orbit": {"sizes_of_spin_moments_μB": {"U": 1.16}}, "without_it_on_the_same_k_points": {"sizes_of_spin_moments_μB": {"U": 1.28}}, "list_of_orders": [{"order": "the ground state's order (spins opposed in none of the U–U pairs at 4.25 Å, all at 5.90 Å and none at 7.64 Å)", "energy_meV_per_magnetic_atom": -15.2}, {"order": "spins opposed in none of the U–U pairs at 4.25 Å, all at 5.90 Å and all at 7.64 Å", "energy_meV_per_magnetic_atom": -11.2}, {"order": "spins opposed in all of the U–U pairs at 4.25 Å, none at 5.90 Å and none at 7.64 Å", "energy_meV_per_magnetic_atom": -10.1}, {"order": "spins opposed in all of the U–U pairs at 4.25 Å, none at 5.90 Å and all at 7.64 Å", "energy_meV_per_magnetic_atom": -10.0}, {"order": "parallel spins", "energy_meV_per_magnetic_atom": 0}]}, "ground_state": {"method": "r²SCAN+U", "program": "dft", "energy_above_hull_meV_per_atom": 0}, "notes_on_the_results": {"notes": ["By their coarse meshes of k-points, the list's energies can be several meV off.", "Spins are parallel out to 4.26 Å, and opposed in all of the U–U pairs at 5.89 Å and in all at 7.27 Å. The spins form alternating (010) layers, 5.9 Å apart. The pairs that O bridges at over 140° are U–O–U at 4.26 Å (177°), all parallel.", "This is the lowest state found from nine collinear starts. The list's distances and energies, per U, are from rougher runs with fewer k-points, on the structure relaxed from parallel spins. With the two compared states relaxed and with the full k-points, this state lies 19.0 meV per U below parallel spins. The list leaves out further states, from +0.1 up.", "The electrons with a U may settle in several states, and this is the lowest that a search found in this cell. The orbitals with a U have less symmetry than the starting structure, and the atoms were free to follow.", "The crystal comes out as a metal with its U, which suits insulators: a U favours moments, and an order of charges or orbitals that would open a gap can be missed."]}}